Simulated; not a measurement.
{"formula": "C8H18Br4Si2", "space_group": "P-1", "property": "orbital make-up of the electronic states", "method": {"name": "r²SCAN+rVV10, with Löwdin's projections of the states", "program": "our DFT code", "known_error": "In our tests on 61 crystals, our DFT code and VASP agreed within 0.05 eV on a centre and 1 point on a share nine times in ten, but another choice of orbitals often changes a share by 10 to 60% of itself, and typically moves a centre by 0.1 eV, or by 0.3 for an early metal's d and 0.7 for a metal's p."}, "notes": ["Our DFT code projects the states on free atoms' orbitals, made orthogonal by Löwdin's method, and our own script averages over energy, so counts and shares are approximate.", "A shell's centre is the mean energy of the middle 80% of its filled states, over all its element's atoms, and its marks are the means around their 10% and 90% points. Its count includes its share of the bonds, so a formally empty shell has one too.", "Energies are from the valence-band top, and states are counted down to −12 eV, or −17 for Si 3p, C 2p and Br 4p. A shell may have gaps between its marks, so its centre is a mean and needn't be a level. Weight in a distant band can pull a mark far out, and the centre too.", "The shares of the highest filled and the lowest empty state are means over any states that are degenerate with them. Those within 0.3 eV can differ, since a flatter band nearby can outweigh that state.", "The rest of the states lies in shells that aren't named, such as most elements' outer s, or in no orbital, as between the atoms.", "These states are calculated without spin–orbit coupling, which would split Br 4p.", "The remaining notes are on the crystal's structure and ground state.", "In a crystal of molecules, the gap in r²SCAN+rVV10 was typically 35 to 45% narrower than by G₀W₀ in our tests."], "structure": {"cell": {"a": 7.013, "b": 7.527, "c": 8.798, "alpha": 96.86, "beta": 108.42, "gamma": 113.79}, "sites": [["Si", "2i", 0.0183, 0.0277, 0.1399], ["C", "2i", 0.0667, 0.2805, 0.2573], ["C", "2i", 0.0763, 0.2718, 0.4326], ["C", "2i", 0.1276, 0.6759, 0.8349], ["C", "2i", 0.293, 0.4477, 0.2708], ["H", "2i", 0.0862, 0.8375, 0.5706], ["H", "2i", 0.1179, 0.4215, 0.504], ["H", "2i", 0.0973, 0.5302, 0.7642], ["H", "2i", 0.1379, 0.6652, 0.9597], ["H", "2i", 0.2076, 0.234, 0.5009], ["H", "2i", 0.2867, 0.4667, 0.1486], ["H", "2i", 0.2926, 0.7914, 0.8472], ["H", "2i", 0.3274, 0.5913, 0.3482], ["H", "2i", 0.4359, 0.4186, 0.3287], ["Br", "2i", 0.2996, 0.2176, 0.8641], ["Br", "2i", 0.3111, 0.9772, 0.2817]], "relaxed_in": "r²SCAN+rVV10", "starting_structure": "a measured one from the Crystallography Open Database"}, "values": {"filled_shells": {"Si 3p": {"electrons_per_atom": 2.2, "centre_eV": null, "lower_mark_eV": null, "upper_mark_eV": -0.8}, "C 2p": {"electrons_per_atom": 3.3, "centre_eV": null, "lower_mark_eV": null, "upper_mark_eV": -1.7}, "H 1s": {"electrons_per_atom": 0.8, "centre_eV": -5.04, "lower_mark_eV": -11.7, "upper_mark_eV": -2.0}, "Br 4p": {"electrons_per_atom": 5.3, "centre_eV": -1.96, "lower_mark_eV": -4.5, "upper_mark_eV": -0.9}}, "shares_within_0.3_eV_of_the_valence_band_top_percent": {"Br 4p": 40, "C 2p": 27, "Si 3p": 21, "H 1s": 8, "the rest": 4}, "shares_within_0.3_eV_of_the_conduction_band_bottom_percent": {"Si 3p": 43, "Br 4p": 27, "H 1s": 2, "C 2p": 1, "the rest": 26}, "shares_of_the_highest_filled_state_percent": {"Br 4p": 39, "C 2p": 29, "Si 3p": 20, "H 1s": 8, "the rest": 3}, "shares_of_the_lowest_empty_state_percent": {"Si 3p": 45, "Br 4p": 25, "H 1s": 3, "C 2p": 1, "the rest": 26}}, "ground_state": {"method": "r²SCAN+rVV10", "program": "our DFT code", "energy_above_hull_meV_per_atom": 43, "magnetic_order": "none"}, "notes_on_the_results": {"notes": ["Part of Si 3p lies far down, among the s bands, which pull its lower mark down to −14.6 eV, and can pull its centre too, which comes out at −4.83 eV, so neither is given as a value.", "Part of C 2p lies far down, among the s bands, which pull its lower mark down to −8.3 eV, and can pull its centre too, which comes out at −3.94 eV, so neither is given as a value."]}, "run_times": {"this_property": ["Our DFT code, r²SCAN+rVV10 single point with density of states (32 atoms, 60 k-points, 630-point k-mesh for the density of states): 58 s on 16 vCPUs (AMD EPYC)."]}}